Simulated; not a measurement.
{"material": "Hf0.5Zr0.5O2 with Gd on 6.25% of the cation sites, Ga on 6.25% of the cation sites and compensating vacancies on 3.12% of the O sites, stress-free", "series": ["Hf0.5Zr0.5O2 with 2 X on cation sites, 2 Ga on cation sites and 2 anion vacancies, in a cell of 32 formula units, stress-free: the element X changes", "Hf0.5Zr0.5O2 with n Gd on cation sites, n Ga on cation sites and n anion vacancies, in a cell of 32 formula units, stress-free: the number n changes", "Fluorite oxides with 2 Gd on cation sites, 2 Ga on cation sites and 2 anion vacancies, in a cell of 32 formula units, stress-free: the host changes"], "method": "Plane-wave PAW DFT in our DFT code, with static nuclei, in a neutral periodic cell of 32 formula units, Hf14Zr14Gd2Ga2O62. Structures were searched with the learned potential PET-MAD, which also proposed the steps, and relaxed on r²SCAN+rVV10's forces at the k-point (¼, ¼, ¼). Values in r²SCAN, PBEsol and LDA are each relaxed again in that functional, on its own lattice, and HSE06's are single points on the r²SCAN+rVV10 structures. Energies, gaps and charges are taken on four k-points that include Γ, after a search for lower electronic states, which also tries spin in the main method, and in the others if the gap is narrow. A gap is between the last filled and the first empty level there, a defect's included. The smooth cutoff is centred at 570 eV, or 510 eV in HSE06. The cell's edges are free and its angles held, but for the monoclinic phase's own. The polar phase's long axis is a, its polar and spacer layers alternate along b, and its polar axis is c. Space groups are those of the pure oxides. Each phase was tested for a plateau by relaxing its atoms further, towards 0.001 eV/Å, and then its cell if they moved, and any fall of over 0.5 meV per formula unit was kept. The cations are in one fixed quasi-random arrangement. The 4f shell of Gd is held in the core. Coordinations are Hoppe's effective ones, with their weighted bond lengths. PET-MAD tried each compensating vacancy or guest anion on each site in turn, separately in each stress-free phase. With several such vacancies that reaches only a few of their arrangements, so a phase's lowest one may lie several to tens of meV per formula unit under the one that is given. The search for the tetragonal phase leans against forms in which Hf and Zr lose their eighth bond, and of two searches for a sevenfold phase, one that keeps it whole is preferred to one that half collapses. Two cells' levels are lined up by the mean electrostatic potential at their O atoms. There is no vibrational, surface or interface energy.", "known_errors": ["The checks against measurements give mean differences, for r²SCAN+rVV10 unless another method is named. Our marks were set beforehand. A value's is in brackets, and changes between compositions or stresses have to be within 50% of their size, with 80% going the right way.", "The polar phase's lattice constants, against measured ones of HfO2 with Ce, Y or Zr and of ZrO2: 0.6% off on 16 values (mark 1%). This met our marks.", "The HSE06 gap, against a film of Hf0.5Zr0.5O2: 6% too high on 1 value (mark 10%). This met our marks.", "The tetragonal phase's energy over the monoclinic's at 0 K, against the heats of that change in hot HfO2 and ZrO2: 28% too high on 2 values (mark 30%); the change is 98% off. This missed our marks.", "Whether the dopants with which one lab found a high remanent polarisation (Y, La, Sr, Ba, Nd, Sm and Er) favour polar over monoclinic HfO2, at 6.25%, more than those with a low one (Al, Ga, In, Mg, Co and Ni): 42 of 42 pairs go the right way. This met our marks. The order within either group wasn't tested.", "Which way HfO2's phases move with more Y, Sr, Ba, Mg or Ce, against experiment: 5 of 6 go the right way. This met our marks. The wrong one is Mg's.", "Other dopants weren't checked, nor the effects of vacancies or strain.", "VASP's r²SCAN+rVV10 differs by 6% on 23 energies (of 36 meV per formula unit on average).", "In undoped crystals, on 33 energies (of 47 meV per formula unit on average), the differences from the RPA are 6% for r²SCAN+rVV10, 33% for r²SCAN, 13% for PBEsol, 35% for LDA and 50% for HSE06.", "A doped cell's stress-free phases are searched twice, the second time harder. So a lower form may remain.", "Another quasi-random arrangement of the dopants changed 84 energies between phases by 24% on average, and 28 meV per formula unit at most."], "energy_over_the_polar_phase_meV_per_formula_unit": {"monoclinic (P2₁/c)": {"r²SCAN+rVV10": -21.2, "r²SCAN": -36.2, "PBEsol": -35.9, "LDA": -23.7, "HSE06": -46.8, "methods_agree_on_the_sign": "yes"}, "antipolar orthorhombic (Pbca)": {"r²SCAN+rVV10": -0.6, "r²SCAN": 2.2, "PBEsol": 1.6, "LDA": 2.3, "HSE06": 5.0, "methods_agree_on_the_sign": "too close to tell"}, "tetragonal (P4₂/nmc)": {"r²SCAN+rVV10": -22.1, "r²SCAN": -16.2, "PBEsol": -20.9, "LDA": -35.5, "HSE06": -17.1, "methods_agree_on_the_sign": "yes"}}, "lowest_of_these": {"r²SCAN+rVV10": "tetragonal or monoclinic (within 2 meV)", "r²SCAN": "monoclinic", "PBEsol": "monoclinic", "LDA": "tetragonal", "HSE06": "monoclinic"}, "r²SCAN+rVV10_over_the_polar_phase_in_two_other_quasi_random_arrangements_searched_once_meV_per_formula_unit": [{"monoclinic": -31.8, "antipolar": -16.8, "tetragonal": -24.0}, {"monoclinic": -35.4, "antipolar": -1.0, "tetragonal": -13.3}], "changes": {"from": "Hf0.5Zr0.5O2, stress-free", "the monoclinic (P2₁/c) phase's energy over the polar phase's, in meV per formula unit": {"r²SCAN+rVV10": 17.7, "r²SCAN": 19.5, "PBEsol": 20.5, "LDA": 20.5, "HSE06": 18.8, "methods_agree_on_the_sign": "yes"}, "the antipolar orthorhombic (Pbca) phase's energy over the polar phase's, in meV per formula unit": {"r²SCAN+rVV10": 16.2, "r²SCAN": 15.2, "PBEsol": 15.6, "LDA": 18.2, "HSE06": 15.5, "methods_agree_on_the_sign": "yes"}, "the tetragonal (P4₂/nmc) phase's energy over the polar phase's, in meV per formula unit": {"r²SCAN+rVV10": -76.0, "r²SCAN": -72.6, "PBEsol": -71.4, "LDA": -74.7, "HSE06": -71.3, "methods_agree_on_the_sign": "yes"}, "the polar phase's gap, in eV": {"r²SCAN+rVV10": -0.37, "r²SCAN": -0.33, "PBEsol": -0.31, "LDA": -0.34, "HSE06": -0.39, "methods_agree_on_the_sign": "yes"}, "the polar phase's last filled and first empty levels, in eV": {"HSE06": [0.05, -0.34]}}, "phases": {"polar orthorhombic (Pca2₁)": {"search": "PET-MAD relaxed 315 starts, of which 153 kept this phase, and r²SCAN+rVV10 refined 14.", "r²SCAN+rVV10": {"a_b_c_A": [5.244, 5.067, 5.079], "volume_per_cation_site_A3": 33.74, "by_element": {"Gd": {"coordination": 6.8, "bond_A": 2.311, "bader_charge_e": 2.21}, "Hf": {"coordination": 6.5, "bond_A": 2.123, "bader_charge_e": 2.72}, "Zr": {"coordination": 6.6, "bond_A": 2.137, "bader_charge_e": 2.68}, "Ga": {"coordination": 5.2, "bond_A": 1.978, "bader_charge_e": 2.0}, "O": {"coordination": 3.3, "bond_A": 2.126, "bader_charge_e": -1.36}}, "mean_anion_shifts_from_fluorite_A": {"tetragonal_along_a": 0.329, "polar_along_c": 0.242, "antipolar_along_c": 0.232}, "rms_shift_from_the_pure_phase_A": 0.17}, "r²SCAN": {"a_b_c_A": [5.261, 5.079, 5.093]}, "PBEsol": {"a_b_c_A": [5.235, 5.062, 5.074]}, "LDA": {"a_b_c_A": [5.186, 5.025, 5.033]}, "gap_eV": {"r²SCAN+rVV10": 4.21, "r²SCAN": 4.25, "PBEsol": 3.72, "LDA": 3.71, "HSE06": 5.33}, "lowest_sites_found": [{"what": "anion vacancy", "bonded_sites": ["Ga", "Hf", "Hf", "Zr"], "nearest_dopant_A": 2.2, "nearest_vacancy_A": 5.2}, {"what": "anion vacancy", "bonded_sites": ["Ga", "Hf", "Zr"], "nearest_dopant_A": 2.1, "nearest_vacancy_A": 5.2}]}, "monoclinic (P2₁/c)": {"search": "PET-MAD relaxed 171 starts, of which 171 kept this phase, and r²SCAN+rVV10 refined 18.", "r²SCAN+rVV10": {"a_b_c_A": [5.298, 5.132, 5.178], "angles_deg": [90.0, 90.0, 98.6], "volume_per_cation_site_A3": 34.8, "by_element": {"Gd": {"coordination": 6.7, "bond_A": 2.308, "bader_charge_e": 2.21}, "Hf": {"coordination": 6.5, "bond_A": 2.115, "bader_charge_e": 2.71}, "Zr": {"coordination": 6.6, "bond_A": 2.139, "bader_charge_e": 2.68}, "Ga": {"coordination": 4.7, "bond_A": 1.965, "bader_charge_e": 1.99}, "O": {"coordination": 3.3, "bond_A": 2.124, "bader_charge_e": -1.35}}}, "r²SCAN": {"a_b_c_A": [5.323, 5.154, 5.19], "angles_deg": [90.0, 90.0, 99.0]}, "PBEsol": {"a_b_c_A": [5.3, 5.136, 5.178], "angles_deg": [90.0, 90.0, 99.2]}, "LDA": {"a_b_c_A": [5.247, 5.091, 5.135], "angles_deg": [90.0, 90.0, 99.0]}, "gap_eV": {"r²SCAN+rVV10": 4.38, "r²SCAN": 4.39, "PBEsol": 3.82, "LDA": 3.83, "HSE06": 5.52}, "last_filled_and_first_empty_levels'_shifts_from_the_polar_phase_eV": {"HSE06": [-0.04, 0.14]}, "lowest_sites_found": [{"what": "anion vacancy", "bonded_sites": ["Ga", "Hf", "Zr"], "nearest_dopant_A": 2.1, "nearest_vacancy_A": 8.5}, {"what": "anion vacancy", "bonded_sites": ["Ga", "Hf", "Hf"], "nearest_dopant_A": 2.1, "nearest_vacancy_A": 8.5}]}, "antipolar orthorhombic (Pbca)": {"search": "PET-MAD relaxed 171 starts, of which 171 kept this phase, and r²SCAN+rVV10 refined 18.", "r²SCAN+rVV10": {"a_b_c_A": [5.237, 5.034, 5.096], "volume_per_cation_site_A3": 33.59, "by_element": {"Gd": {"coordination": 6.8, "bond_A": 2.318, "bader_charge_e": 2.21}, "Hf": {"coordination": 6.7, "bond_A": 2.129, "bader_charge_e": 2.72}, "Zr": {"coordination": 6.5, "bond_A": 2.135, "bader_charge_e": 2.68}, "Ga": {"coordination": 5.2, "bond_A": 1.986, "bader_charge_e": 2.0}, "O": {"coordination": 3.3, "bond_A": 2.127, "bader_charge_e": -1.35}}}, "r²SCAN": {"a_b_c_A": [5.248, 5.049, 5.111]}, "PBEsol": {"a_b_c_A": [5.23, 5.031, 5.091]}, "LDA": {"a_b_c_A": [5.188, 4.99, 5.047]}, "gap_eV": {"r²SCAN+rVV10": 4.16, "r²SCAN": 4.2, "PBEsol": 3.69, "LDA": 3.68, "HSE06": 5.29}, "last_filled_and_first_empty_levels'_shifts_from_the_polar_phase_eV": {"HSE06": [-0.09, -0.14]}, "lowest_sites_found": [{"what": "anion vacancy", "bonded_sites": ["Ga", "Gd", "Hf", "Zr"], "nearest_dopant_A": 2.2, "nearest_vacancy_A": 3.1}, {"what": "anion vacancy", "bonded_sites": ["Ga", "Zr", "Zr"], "nearest_dopant_A": 2.1, "nearest_vacancy_A": 3.1}]}, "tetragonal (P4₂/nmc)": {"search": "PET-MAD relaxed 179 starts, of which 179 kept this phase, and r²SCAN+rVV10 refined 18.", "r²SCAN+rVV10": {"a_b_c_A": [5.117, 5.12, 5.079], "volume_per_cation_site_A3": 33.27, "by_element": {"Gd": {"coordination": 7.9, "bond_A": 2.352, "bader_charge_e": 2.23}, "Hf": {"coordination": 6.7, "bond_A": 2.135, "bader_charge_e": 2.73}, "Zr": {"coordination": 6.6, "bond_A": 2.145, "bader_charge_e": 2.69}, "Ga": {"coordination": 4.1, "bond_A": 1.892, "bader_charge_e": 1.99}, "O": {"coordination": 3.3, "bond_A": 2.134, "bader_charge_e": -1.36}}, "rms_shift_from_the_pure_phase_A": 0.26, "share_of_Hf_and_Zr_with_eight_bonds_of_those_that_vacancies_allow": 0.86}, "r²SCAN": {"a_b_c_A": [5.134, 5.133, 5.092]}, "PBEsol": {"a_b_c_A": [5.109, 5.112, 5.071]}, "LDA": {"a_b_c_A": [5.063, 5.066, 5.03]}, "gap_eV": {"r²SCAN+rVV10": 4.48, "r²SCAN": 4.48, "PBEsol": 3.99, "LDA": 4.0, "HSE06": 5.63}, "last_filled_and_first_empty_levels'_shifts_from_the_polar_phase_eV": {"HSE06": [-0.1, 0.2]}, "lowest_sites_found": [{"what": "anion vacancy", "bonded_sites": ["Hf", "Hf", "Zr", "Zr"], "nearest_dopant_A": 4.0, "nearest_vacancy_A": 5.7}, {"what": "anion vacancy", "bonded_sites": ["Hf", "Hf", "Hf", "Hf"], "nearest_dopant_A": 4.1, "nearest_vacancy_A": 5.7}]}, "non-polar orthorhombic (Pbcn)": {"search": "PET-MAD relaxed 403 starts, of which 47 kept this phase, and r²SCAN+rVV10 refined 13.", "not_found": "In r²SCAN+rVV10 it relaxed to a structure nearer to the tetragonal phase. It ended 0.22 Å rms from the pure tetragonal phase, with 0 atoms over 0.7 Å from its sites, and 14% of the way to the polar phase. That end lies at -5.8 meV per formula unit from the polar phase."}}, "r²SCAN+rVV10_structure_of_the_polar_phase": {"cell_A": [[10.488, 0.0, 0.0], [0.0, 10.134, 0.0], [0.0, 0.0, 10.159]], "fractional_positions": {"Gd": "0.0044 0.0017 0.0019; 0.5024 0.5058 0.5100", "Hf": "0.0155 0.0047 0.4990; 0.9816 0.2454 0.7480; 0.0175 0.5027 0.5011; 0.9849 0.7358 0.2489; 0.2660 0.2389 0.4950; 0.2583 0.7276 0.4801; 0.4827 0.2424 0.2482; 0.4820 0.2419 0.7524; 0.5246 0.5022 0.9961; 0.5082 0.7660 0.2750; 0.7345 0.0072 0.7476; 0.7649 0.2437 0.0004; 0.7668 0.2392 0.4975; 0.7644 0.7393 0.9947", "Zr": "0.9858 0.2423 0.2517; 0.0180 0.5066 0.0003; 0.9853 0.7405 0.7435; 0.2373 0.0024 0.2465; 0.2259 0.0267 0.7577; 0.2631 0.2491 0.0084; 0.2396 0.5143 0.7582; 0.2605 0.7497 0.0018; 0.5106 0.0042 0.9895; 0.5157 0.0112 0.5007; 0.7347 0.0141 0.2414; 0.7301 0.5061 0.2515; 0.7375 0.5086 0.7464; 0.7658 0.7371 0.4961", "Ga": "0.2206 0.4941 0.2573; 0.5108 0.7485 0.7532", "O": "0.1374 0.1412 0.1317; 0.1173 0.1339 0.3755; 0.1294 0.1494 0.6231; 0.1181 0.1506 0.8702; 0.0669 0.4046 0.1776; 0.1837 0.4053 0.4249; 0.0706 0.4119 0.6811; 0.1800 0.4066 0.9227; 0.1529 0.6256 0.1267; 0.1100 0.6371 0.3736; 0.1404 0.6383 0.6192; 0.1152 0.6450 0.8733; 0.0905 0.8835 0.1731; 0.1825 0.8992 0.4246; 0.0881 0.9004 0.6667; 0.1820 0.9033 0.9115; 0.3841 0.1072 0.1262; 0.3659 0.0952 0.3751; 0.3778 0.1018 0.6286; 0.3616 0.1137 0.8788; 0.3194 0.3555 0.1767; 0.4312 0.3209 0.4248; 0.3252 0.3557 0.6646; 0.4331 0.3398 0.9261; 0.3575 0.6110 0.3445; 0.3782 0.6574 0.6525; 0.3615 0.5946 0.9258; 0.3416 0.8307 0.1688; 0.4241 0.8386 0.4426; 0.4241 0.8473 0.8920; 0.6311 0.1500 0.1208; 0.6175 0.1395 0.3715; 0.6339 0.1411 0.6224; 0.6110 0.1421 0.8715; 0.5626 0.4117 0.1759; 0.6846 0.4001 0.4229; 0.5716 0.4052 0.6971; 0.6855 0.4128 0.9322; 0.6194 0.6483 0.1250; 0.6217 0.6407 0.3763; 0.6443 0.6449 0.6283; 0.6140 0.6462 0.8718; 0.5731 0.9143 0.1645; 0.6622 0.8904 0.4014; 0.5680 0.9048 0.6718; 0.6798 0.9073 0.9215; 0.8766 0.1179 0.1307; 0.8645 0.1006 0.3783; 0.8873 0.1036 0.6256; 0.8551 0.1154 0.8692; 0.8178 0.3464 0.1769; 0.9361 0.3349 0.4316; 0.8197 0.3411 0.6720; 0.9335 0.3397 0.9284; 0.8834 0.6109 0.1222; 0.8673 0.6013 0.3740; 0.8889 0.6067 0.6213; 0.8657 0.6000 0.8737; 0.8279 0.8501 0.1620; 0.9300 0.8426 0.4165; 0.8248 0.8499 0.6619; 0.9188 0.8317 0.9066"}}, "run_times": ["one phase's search with PET-MAD, and its r²SCAN+rVV10 relaxations in our DFT code, 20 runs (94 atoms): 965 to 6,632 s each on 8 vCPUs (AMD EPYC, Intel Xeon).", "tighter r²SCAN+rVV10 relaxations of the phases in our DFT code, 12 runs (94 atoms): 64 to 747 s each on 8 vCPUs (AMD EPYC, Intel Xeon).", "r²SCAN+rVV10 single points in our DFT code, with a search for lower electronic states and Bader charges (94 atoms): 812 s on 16 vCPUs (AMD EPYC).", "the phases, bands and saddle relaxed again in r²SCAN, in our DFT code, with steps from PET-MAD (94 atoms): 773 s on 8 vCPUs (AMD EPYC).", "tighter r²SCAN relaxations of the phases in our DFT code (94 atoms): 228 s on 8 vCPUs (AMD EPYC).", "r²SCAN single points in our DFT code, with a search for lower electronic states (94 atoms): 476 s on 16 vCPUs (Intel Xeon).", "the phases, bands and saddle relaxed again in PBEsol, in our DFT code, with steps from PET-MAD (94 atoms): 690 s on 8 vCPUs (AMD EPYC).", "tighter PBEsol relaxations of the phases in our DFT code (94 atoms): 178 s on 8 vCPUs (Intel Xeon).", "PBEsol single points in our DFT code, with a search for lower electronic states (94 atoms): 247 s on 16 vCPUs (Intel Xeon).", "the phases, bands and saddle relaxed again in LDA, in our DFT code, with steps from PET-MAD (94 atoms): 1,237 s on 8 vCPUs (AMD EPYC).", "tighter LDA relaxations of the phases in our DFT code (94 atoms): 147 s on 8 vCPUs (Intel Xeon).", "LDA single points in our DFT code, with a search for lower electronic states (94 atoms): 279 s on 16 vCPUs (Intel Xeon).", "HSE06 single points in our DFT code, with a search for lower electronic states (94 atoms): 62 s on one H100.", "r²SCAN+rVV10 single points in our DFT code, with a search for lower electronic states, 2 runs (94 atoms): 218 to 429 s each on 16 vCPUs (Intel Xeon)."]}